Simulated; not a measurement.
{"formula": "MoBrCl3", "space_group": "P-1", "property": "band gap", "method": {"name": "HSE06, without phonons or spin–orbit coupling", "program": "dft", "known_error": "In our one test on a magnet of a 4d or 5d metal HSE06's gap was about 2 eV wider than the measured one, and in 44 magnetic insulators of 3d metals it missed by 0.7 eV on average."}, "notes": ["Whether the gap is direct is judged in the zone of the magnetic cell, which is twice as large as the crystal's primitive cell and folds its bands.", "An atomic sphere holds only a third to three quarters of a 4d or 5d ion's spin.", "The remaining notes are on the crystal's structure and ground state.", "r²SCAN+U+rVV10 can choose the wrong magnetic order, or give one to a crystal that really has none.", "With a U, an order of the d orbitals can distort a crystal far more than it really does."], "caution": "The crystal's structure or ground state is in some doubt; see the notes after the results.", "structure": {"cell": {"a": 6.84, "b": 6.981, "c": 6.987, "alpha": 103.51, "beta": 115.74, "gamma": 108.01}, "sites": [["Mo", "2i", 0.2428, 0.0009, 0.2434], ["Br", "2i", 0.4777, 0.1884, 0.7016], ["Cl", "2i", 0.0188, 0.8197, 0.8053], ["Cl", "2i", 0.0362, 0.3, 0.7696], ["Cl", "2i", 0.4679, 0.7028, 0.739]], "relaxed_in": "r²SCAN+U+rVV10 (U = 2.7 eV on Mo)", "starting_structure": "a calculated one, made by putting other elements into a structure from the Materials Project or the Crystallography Open Database and relaxing it with the learned potential PET-OMat"}, "values": {"band_gap_eV": 1.25, "gap_type": "indirect", "least_direct_gap_eV": 1.31, "sizes_of_the_largest_moments_within_atomic_spheres_μB": {"Mo": 1.35}}, "ground_state": {"method": "r²SCAN+U+rVV10", "program": "dft", "energy_above_hull_meV_per_atom": 125, "band_gap_eV": 0.76, "magnetic_order": "antiferromagnetic"}, "notes_on_the_results": {"notes": ["The remaining notes are on the crystal's structure and ground state.", "The crystal's relaxation began in space group C2/m with 10 atoms in the primitive cell, and didn't keep that symmetry.", "A U works against bonds between atoms of Mo or W, and favours moments in their place. In this crystal, atoms of Mo or W have moments, and their polyhedra share edges or faces. Not all such neighbours really bond. But if these do, their moments, their couplings and the gap may be false, and a form with shorter bonds may be more stable.", "The gap in r²SCAN+U+rVV10 may be too narrow, but a U on Mo or W can also open a gap in a crystal that is really a metal."]}, "run_times": {"this_property": ["HSE06 single point with band energies, 2 runs (20 atoms, 18 k-points, bands at 7 k-points, spin-polarised): 57 to 78 s each on 32 vCPUs.", "PBEsol+U single point, 2 runs (20 atoms, 8 k-points, spin-polarised): 10 to 12 s each on 4 vCPUs (Intel Xeon).", "PBEsol+U search for the lowest filling of the orbitals (20 atoms, 8 k-points, spin-polarised, light settings): 59 s on 4 vCPUs (AMD EPYC 9R45).", "Together these used 77 vCPU-minutes."]}}